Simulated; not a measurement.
{"subject": "Segregation of Cl in place of Co to the coincidence interface of B20 CoSi(001) with N-terminated TiN(111)", "series": ["Guests in place of Co at the coincidence interface of B20 CoSi(001) with N-terminated TiN(111), in which the guest changes", "Cl in place of Co at the interfaces of CoSi (B20), in which the other material or the faces that meet changes"], "method": "Plane-wave PAW r²SCAN, at a cutoff of 510 eV, with no spin–orbit coupling, zero-point energy or entropy. The periodic cell has 249 sites and one guest for every 1.15 nm² of the interface, 8.8 Å from its images. Its size is fixed, and its second interface, whose atoms are held, is 13.5 Å away across the CoSi. The learned potential PET-MAD proposed forms at the interface from 79 starts. r²SCAN relaxed 6 of those forms, mostly the likeliest to be lowest. The perfect crystal, in a cell of 128 sites, was searched likewise. Throughout, the perfect crystal included, the guest replaces one Co atom. It may prefer another sort of site, which isn't compared here. A guest beside a vacancy wasn't tried, and a large one may lie lower there. Nor was it tried on the sites of the TiN or inside that, where it may lie lower. Relaxations ran to 0.015 eV/Å, looser than the program's default, on 3 k-points with a Gaussian smearing of 0.25 eV. Each energy is a single point on 24 k-points, at a smearing of 0.15 eV, with a search for lower electronic states, extrapolated to no smearing. In those the program solves a few k-points and interpolates to the rest, which isn't its default, and the search's trials take a coarser mesh. The other cells' meshes are about as dense. The other methods are such single points on r²SCAN's lowest structures, scaled to their own volume of CoSi: PBEsol (480 eV, lengths × 1.0007) and RPBE (480 eV, lengths × 1.0174). Neighbours are an element's atoms up to 1.25 times as far as its nearest. A segregation energy is a form's energy less that of the guest's lowest form in the perfect crystal, so a negative one means that the interface binds it. The perfect crystal's lowest form was also relaxed in r²SCAN in a cell of 432 sites. That changes its lowest energy by -0.12 eV in r²SCAN, and the segregation energies count from there. PBEsol and RPBE take r²SCAN's change. Whether the guest would dissolve or precipitate isn't tested.", "known_errors": "In our tests on 6 cases at interfaces, twice the area moved the lowest segregation energy by 0.04 eV on average (8% of the mean size, and at most 0.11 eV), and the change in the work of separation by 0.07 eV on average (8% of the mean size, and at most 0.18 eV). Harder searches on other potentials found a form over 0.05 eV lower, in the bulk or at the interface, in none of 20 random cases, and on the faces in 4 of 20. None of those tests had a compound wire or SiO2. ", "lab_check": "Too few measurements could be compared to pass or fail our segregation energies at interfaces. Against the only one, a loosely measured enthalpy at Al's interface with Al₂O₃, r²SCAN bound the guest too weakly, by 57% of the measured size.", "clean_interface": {"method": "r²SCAN", "surface_cells_of_wire_and_partner": [6, 15], "angle_between_their_shortest_lattice_vectors_deg": 0.0, "wire_strain_percent": 0, "partner_principal_strains_percent": [1.5, -2.4], "wire_thickness_A": 13.5, "partner_thickness_A": 8.8, "wire_atoms_in_a_full_layer": 24, "wire_atoms_added_at_the_interface": 0, "wires_outer_layers": [{"atoms": 24, "spacing_from_the_partners_first_layer_A": 2.03}], "pairs_across_the_interface": {"Co-N": {"shortest_A": 1.83, "within_2.36_A": {"pairs_per_nm2": 7.8, "mean_A": 1.98}}, "Co-Ti": {"shortest_A": 2.67, "within_3.43_A": {"pairs_per_nm2": 9.5, "mean_A": 3.05}}, "Si-N": {"shortest_A": 1.73, "within_2.18_A": {"pairs_per_nm2": 6.9, "mean_A": 1.8}}, "Si-Ti": {"shortest_A": 2.82, "within_3.25_A": {"pairs_per_nm2": 9.5, "mean_A": 3.06}}}, "work_of_separation_J_m2": 1.67, "work_of_adhesion_against_a_perfect_face_J_m2": 1.67, "work_of_parting_one_layer_within_the_wire_J_m2": 3.31, "doubts": ["Some of these results are doubtful; see the notes after them."], "found_by": "learned potentials' searches over translations and the number of the wire's formula units, with the lowest forms relaxed in r²SCAN. The orientation and termination were chosen, and the interface was kept sharp.", "notes_on_the_results": {"doubts": ["It has an electronic state 0.53 eV a cell below the one in which it was relaxed."]}}, "doubts": ["Some of these results are doubtful; see the notes after them."], "in_the_perfect_crystal": [{"form": "in place of Co", "r²SCAN": {"site_without_the_guest": {"neighbours": "7 Si at a mean 2.35 Å and 6 Co at a mean 2.70 Å", "Voronoi_volume_A3": 10.5}, "guest_off_that_site_A": 0.72, "guest_to_neighbours_A": {"Si": [2.15, 2.29, 2.53, 2.53, 2.56], "Co": [2.17, 2.67]}, "guest_Voronoi_volume_A3": 12.0, "largest_move_of_the_host_A": 0.4, "guest_Bader_charge_e": -1.01}}], "at_the_interface": [{"form": "in place of Co, 1.0 Å from the plane", "such_places_per_nm2": 0.87, "r²SCAN": {"site_without_the_guest": {"neighbours": "2 N at a mean 2.08 Å, 5 Si at a mean 2.42 Å, 3 Co at a mean 2.73 Å and 1 Ti at a mean 2.70 Å", "Voronoi_volume_A3": 10.7}, "guest_off_that_site_A": 1.13, "guest_to_neighbours_A": {"Co": [2.15], "Si": [2.28, 2.65, 2.78, 2.79], "N": [2.37, 2.7]}, "guest_Voronoi_volume_A3": 14.4, "largest_move_of_the_host_A": 1.48, "guest_Bader_charge_e": -0.68, "segregation_energy_eV": -4.38}}, {"form": "in place of Co, 1.1 Å from the plane (the tightest site)", "such_places_per_nm2": 0.87, "r²SCAN": {"site_without_the_guest": {"neighbours": "2 N at a mean 2.07 Å, 5 Si at a mean 2.41 Å, 3 Co at a mean 2.71 Å and 1 Ti at a mean 2.67 Å", "Voronoi_volume_A3": 10.5}, "guest_off_that_site_A": 1.31, "guest_to_neighbours_A": {"Co": [2.11, 2.17], "N": [2.41, 2.71], "Si": [2.49, 2.68, 2.96, 3.04, 3.1]}, "guest_Voronoi_volume_A3": 13.9, "largest_move_of_the_host_A": 1.23, "guest_Bader_charge_e": -0.55, "segregation_energy_eV": -4.26}}, {"form": "in place of Co, 1.3 Å from the plane (the roomiest site)", "such_places_per_nm2": 0.87, "r²SCAN": {"site_without_the_guest": {"neighbours": "1 N at a mean 2.00 Å, 6 Si at a mean 2.51 Å and 5 Co at a mean 2.90 Å", "Voronoi_volume_A3": 11.8}, "guest_off_that_site_A": 0.97, "guest_to_neighbours_A": {"Si": [2.25, 2.27, 2.8], "Co": [2.32, 2.87], "N": [2.59, 3.02, 3.05]}, "guest_Voronoi_volume_A3": 14.9, "largest_move_of_the_host_A": 0.51, "guest_Bader_charge_e": -0.84, "segregation_energy_eV": -4.02}}, {"form": "in place of Co, 1.2 Å from the plane", "such_places_per_nm2": 0.87, "r²SCAN": {"site_without_the_guest": {"neighbours": "6 Si at a mean 2.37 Å, 5 Co at a mean 2.66 Å and 2 N at a mean 3.08 Å", "Voronoi_volume_A3": 11.3}, "guest_off_that_site_A": 0.82, "guest_to_neighbours_A": {"Si": [2.11, 2.6], "Co": [2.23, 2.76], "N": [2.68, 2.7, 3.18]}, "guest_Voronoi_volume_A3": 13.8, "largest_move_of_the_host_A": 0.52, "guest_Bader_charge_e": -0.82, "segregation_energy_eV": -3.79}}, {"form": "in place of Co, 1.2 Å from the plane", "such_places_per_nm2": 0.87, "r²SCAN": {"site_without_the_guest": {"neighbours": "6 Si at a mean 2.42 Å, 1 N at a mean 2.50 Å and 5 Co at a mean 2.71 Å", "Voronoi_volume_A3": 11.6}, "guest_off_that_site_A": 0.8, "guest_to_neighbours_A": {"Si": [2.13, 2.45, 2.61], "Co": [2.32], "N": [2.64, 2.67, 3.14]}, "guest_Voronoi_volume_A3": 14.1, "largest_move_of_the_host_A": 0.54, "guest_Bader_charge_e": -0.83, "segregation_energy_eV": -3.67}}, {"form": "in place of Co, 1.1 Å from the plane", "such_places_per_nm2": 0.87, "r²SCAN": {"site_without_the_guest": {"neighbours": "1 N at a mean 1.87 Å and 5 Si at a mean 2.41 Å", "Voronoi_volume_A3": 10.9}, "guest_off_that_site_A": 0.89, "guest_to_neighbours_A": {"Co": [2.12, 2.23], "Si": [2.22, 2.51, 2.73], "N": [2.44, 2.75]}, "guest_Voronoi_volume_A3": 12.9, "largest_move_of_the_host_A": 0.39, "guest_Bader_charge_e": -0.71, "segregation_energy_eV": -3.51}}], "lowest_form": {"segregation_energy_eV": {"r²SCAN": -4.38, "PBEsol": -3.91, "RPBE": -3.98}, "agreement": "The methods agree on the sign. In r²SCAN, PBEsol and RPBE the interface binds the guest. They span 0.47 eV, or 11% of the largest."}, "cohesion": {"method": "The cell is parted between its two materials by 13 Å of vacuum, with a dipole correction, and relaxed. The change in the work of separation is the guest's energy on the faces less that in its lowest form at the interface (Rice and Wang's measure), so a positive one strengthens it and a negative one embrittles it. This is ideal brittle parting, with no plasticity, and it matters only as far as the guest gathers there. r²SCAN relaxed 2 of the potential's forms on the faces. The two materials stay joined at the cell's second interface.", "lab_check": "This sort missed its lab check, of the sign of a guest's effect on adhesion. With the guest in the lowest form that counted on either face, r²SCAN (in some cases r²SCAN+rVV10) had the right sign in 12 of 13 cases where it lowers a measured adhesion, and in 6 of 11 where it raises one (3 of 11 before we found values on oxides' faces unsound, and stopped counting them). With the guest kept on the wire's face those were 9 of 13 and 9 of 11. Most of the measurements are loose, and a bare face can be far more reactive than a real one.", "doubts": ["Some of these results are doubtful; see the notes after them."], "with_the_guest_on_the_face_of_the_wire": {"form": "2.0 Å beyond the outermost plane of the face of CoSi, with one Co site left empty 2.7 Å away", "r²SCAN": {"site_without_the_guest": {"neighbours": "5 Si at a mean 2.30 Å and 3 Co at a mean 2.67 Å"}, "guest_off_that_site_A": 2.71, "guest_to_neighbours_A": {"Si": [2.1]}, "largest_move_of_the_host_A": 0.18, "guest_Bader_charge_e": -0.78, "change_in_work_function_eV": 0.24, "segregation_energy_eV": -7.77}, "change_in_work_of_separation_eV_per_guest": {"r²SCAN": -3.38, "PBEsol": -3.22, "RPBE": -3.27}, "at_this_coverage": {"r²SCAN": {"J_m2": -0.47, "percent_of_the_clean_work": -28.1}}, "agreement": "The methods agree on the sign. In r²SCAN, PBEsol and RPBE it lowers the work of this parting, which may not be the easiest. They span 0.16 eV, or 5% of the largest."}, "with_the_guest_on_the_face_of_the_other_material": "No form there counted, so there's no value, though that parting may be the easier one.", "notes_on_the_results": {"doubts": ["In r²SCAN and RPBE, on the faces, the cell without the guest is magnetic, which may be an artefact."]}}, "structure": {"about": "The lowest form at the interface, relaxed in r²SCAN, in Å, from the guest outwards. The interface is normal to z.", "cell": [[8.764, 0.0, 0.0], [-4.382, 13.147, 0.0], [0.747, -0.185, 22.295]], "atoms": "Cl 0.00 0.00 0.00; Co 1.63 1.05 -0.94; Si 0.08 -0.19 -2.27; N 1.11 0.08 2.09; Si -2.22 -1.09 -0.94; N -1.88 0.29 1.92; Si 2.41 -1.11 -0.85; Si -1.95 1.76 0.93; N -0.43 -2.54 1.72; Co -0.73 2.02 -2.27; Co -0.06 3.16 0.01; Ti -0.32 0.95 3.01; Si -0.54 -3.16 0.07; N -0.53 2.62 1.80; Co -0.79 -2.37 -2.14; Co -2.98 1.03 -1.01; Ti 1.12 -1.66 2.77; Co 1.43 -3.24 -1.03; Ti -1.87 -1.56 2.78; Co -2.04 -0.20 -3.08; Si 2.29 3.04 0.14; Si 3.75 0.89 0.08; Co 2.35 -0.21 -3.07; Si 1.51 2.01 -2.98; Ti 2.51 0.99 2.92; Si -2.08 3.34 -0.97; N 2.58 -2.65 1.78; Si 1.47 -2.41 -3.04; N 2.50 2.72 1.89; N -0.39 -0.80 4.14; N 4.01 0.13 1.71; N -3.33 -2.42 1.74; Co -2.91 -3.33 -0.78; Co 0.13 -1.12 -4.36; N -3.25 2.68 1.80; Si -0.71 1.15 -4.39; Si 3.32 -3.22 0.21; Si -2.89 1.97 -3.04; Si 0.21 4.16 -2.04; Ti -3.35 0.98 3.07; Co 3.61 1.99 -2.15; Ti 1.00 3.66 2.75; N 1.09 1.88 4.20; Co 4.61 -1.29 0.25; Si -4.31 -0.27 -2.22; Si -2.92 -2.49 -2.99; Co 3.68 -2.43 -2.15; N 2.55 -0.81 4.16; N -1.84 1.89 4.22; Ti -1.84 3.66 3.02; Si 0.03 -4.65 -2.08; Co -4.12 3.03 -0.02; Ti -0.37 -4.30 2.78; Ti 3.99 -1.62 2.84; N -3.31 -0.78 4.14; Co 0.27 -5.38 0.19; Si -1.02 5.32 0.20; Co 0.17 3.32 -4.28; N 1.07 -3.41 4.13; Si -0.73 -3.27 -4.35; Co 1.42 1.08 -5.21; Ti 1.09 0.07 5.42; Co 1.36 5.39 -0.16; Co -2.01 4.24 -3.07; N 1.11 -5.18 1.85; N -1.84 -3.39 4.08; Ti -1.84 0.13 5.36; Si -2.10 -1.08 -5.19; Co 2.35 4.25 -3.03; Si 2.28 -1.08 -5.19; N 1.13 5.38 1.81; Ti 2.55 -4.30 2.94; Si 3.66 1.14 -4.36; Si -2.13 -5.41 -0.02; N -1.82 -5.25 1.77; Co -2.04 -4.60 -3.01; Ti -0.38 -2.51 5.29; Si 2.25 -5.38 -0.79; N -1.76 5.34 1.82; Co 2.36 -4.58 -3.03; Ti -0.38 2.77 5.39; Co -2.97 1.08 -5.22; N -0.35 4.50 4.16; Co -3.02 5.44 -0.95; Co 1.41 -3.31 -5.22; Si -4.35 4.11 -2.12; Co 4.52 -1.13 -4.34; Ti 2.55 -2.54 5.34; Si -2.09 3.34 -5.16; Si 2.29 3.34 -5.14; Si 0.09 -0.26 -6.55; Si 3.66 -3.28 -4.36; Ti 2.55 2.76 5.38; Ti -4.72 3.59 2.84; N 2.53 4.47 4.17; N -4.79 1.89 4.19; N -0.35 0.99 6.56; Co -0.76 6.33 -1.99; Ti 3.99 0.10 5.36; N 4.03 -3.39 4.12; Ti -3.30 -2.51 5.31; N 4.00 -5.11 1.90; Si 4.50 -4.64 -2.07; N 1.08 -1.65 6.54; Co -0.77 2.00 -6.48; Co -2.97 -3.32 -5.23; Co -4.24 3.30 -4.28; Co 4.30 -5.40 0.11; Ti -0.32 6.32 2.81; Ti -3.32 2.75 5.42; Co 0.12 -5.50 -4.26; N -3.31 4.50 4.16; N -1.82 -1.65 6.53; Co -0.79 -2.41 -6.50; Si -0.69 5.55 -4.29; Si 1.45 6.33 -2.75; N 2.52 1.00 6.60; Si -5.00 5.19 0.18; N -0.36 -6.04 4.14; Ti 5.48 -4.16 2.73; N -3.32 0.97 6.57; N -4.79 5.36 1.89; Ti 1.07 -5.20 5.40; Si -2.92 6.37 -2.95; Ti -3.26 6.28 2.81; Ti -1.81 -5.14 5.33; N 1.08 3.65 6.63; Ti 1.06 5.35 5.37; Co 1.42 5.49 -5.18; Co -2.05 -0.22 -7.41; Si 0.10 4.15 -6.48; Si 1.47 1.94 -7.32; Co 2.32 -0.22 -7.39; N -1.82 3.65 6.61; N 2.55 -6.05 4.16; Si -2.11 -5.45 -5.13; Co 3.58 -2.41 -6.50; Si -4.29 -0.26 -6.53; N -0.37 -4.28 6.53; Si 2.27 -5.45 -5.14; Ti -1.83 5.37 5.40; N 4.00 -1.66 6.56; Si 1.43 -2.47 -7.38; Ti -0.40 -0.82 7.89; Si 0.07 -4.62 -6.54; Si -2.91 1.94 -7.32; Co -2.99 5.49 -5.17; Ti -1.81 1.82 7.73; Ti 1.01 1.91 7.89; N 2.56 -4.28 6.57; Co 4.54 -5.50 -4.24; Si -2.90 -2.45 -7.38; Ti 2.57 -0.75 7.87; Ti 4.02 -5.15 5.34; Ti 1.06 -3.38 7.73; Co -5.29 6.42 -1.76; Co -5.17 2.00 -6.46; Ti -3.30 -0.75 7.81; Si -5.12 5.55 -4.29; Co -2.06 4.19 -7.35; Co 0.12 -1.17 -8.65; Ti -1.78 -3.45 7.85; Co 2.33 4.21 -7.35; Si -0.72 1.08 -8.72; Si -4.30 4.17 -6.49; N 1.06 0.14 8.85; N -4.77 3.60 6.65; Co -2.05 -4.56 -7.42; Ti -4.73 5.36 5.40; N -1.84 0.11 8.78; Co 2.31 -4.57 -7.39; N -0.38 6.26 6.60; Co -0.78 6.39 -6.44; N 5.47 -6.03 4.16; Si 4.47 -4.63 -6.51; Ti -0.34 4.53 7.98; Co 0.15 3.26 -8.61; N -0.33 -2.53 8.88; Ti -6.24 6.23 2.96; Ti -4.73 1.79 7.86; N -0.43 2.82 8.93; Ti 2.56 4.46 7.90; Si 3.66 1.11 -8.62; N 2.50 -2.53 8.80; Ti 4.05 -3.41 7.90; Si -0.77 -3.25 -8.90; N 5.48 -4.24 6.54; Ti -3.31 4.43 7.90; Co -4.21 -1.12 -8.64; N -3.30 6.23 6.66; Co 1.38 1.08 -9.55; N 3.98 0.07 8.87; N -3.22 -2.49 8.88; N 2.54 2.74 9.05; Si 1.47 6.35 -7.31; N -3.23 2.57 8.90; Si 2.20 -1.02 -9.54; Si -2.04 -1.05 -9.64; Si 3.65 -3.28 -8.69; Co -2.97 1.12 -9.51; Ti -0.35 -6.13 8.02; Co -4.23 3.29 -8.58; Si -2.93 6.34 -7.33; Si -0.71 5.49 -8.60; Ti 2.57 -5.99 7.90; Co 0.13 -5.49 -8.66; Si -2.10 3.31 -9.51; Si 2.26 3.37 -9.46; N 1.11 -5.03 8.95; N -1.83 -5.15 8.79; Co -5.16 6.40 -6.46; Co 1.25 -3.36 -9.87; N 1.16 5.53 8.94; Si 0.76 -0.19 10.59; Co -2.97 -3.25 -9.67; N -1.87 5.34 9.07; Co -1.55 -0.12 10.60; Si -2.46 2.00 10.46; Co -0.73 2.01 -10.76; N -6.19 6.25 6.58; N 4.05 -5.10 8.84; Si 2.28 -2.33 10.51; Si -2.50 -2.40 10.49; Si 2.25 1.95 10.64; Co 3.14 -0.15 10.61; Co 1.43 5.49 -9.54; Co -0.16 -2.48 10.87; Co 4.53 -5.48 -8.62; Si 2.21 -5.40 -9.54; Si -2.09 -5.45 -9.56; Ti 5.48 -5.98 7.76; Co -1.16 3.93 10.48; Co -2.98 5.42 -9.55; Co 3.52 -2.37 -10.67; N -4.76 5.30 9.01; Si -5.13 5.55 -8.71; Si 0.11 4.12 -10.81; Si -4.35 -0.21 -10.80; Co 3.10 4.11 10.47; Co -1.56 -4.88 10.58; Si 0.75 -4.83 10.73; Co 3.16 -4.87 10.47; Co -5.19 2.05 -10.61; Si 1.86 6.11 10.51; Si -4.32 4.13 -10.79; Co -0.83 6.33 -10.61; Si -2.12 6.14 10.64; Si 4.40 -4.68 -10.84; Co -5.15 6.36 -10.92"}, "notes_on_the_results": {"doubts": ["r²SCAN gives CoSi moments here that are probably that functional's error, and which have moved its values at such interfaces by up to about 30%. So the other methods are the better guide.", "In r²SCAN, at the interface, the final single point has forces of up to 0.46 eV/Å, so the form may lie somewhat lower.", "In r²SCAN and RPBE, at the interface, the cell without the guest is magnetic, which may be an artefact."]}, "run_times": ["relaxations with the learned potential PET-MAD, which propose the guest's sites, 3 runs (128 to 249 atoms): 88 to 1,017 s each on 16 vCPUs (AMD EPYC, Intel Xeon).", "r²SCAN relaxation, 3 runs (128 atoms): 131 to 255 s each on 8 vCPUs (AMD EPYC, Intel Xeon).", "r²SCAN single point, with a search for lower electronic states, in the DFT code, 4 runs (128 to 249 atoms): 32 to 436 s each on one H200.", "r²SCAN single point, with a search for lower electronic states, in the DFT code (128 atoms): 860 s on 16 vCPUs (Intel Xeon).", "PBEsol stresses of the perfect crystal, for its lattice, in the DFT code (8 atoms): 11 s on 16 vCPUs (AMD EPYC).", "PBEsol single point, with a search for lower electronic states, in the DFT code (128 atoms): 236 s on 16 vCPUs (AMD EPYC).", "PBEsol single point, with a search for lower electronic states, in the DFT code, 3 runs (128 to 249 atoms): 21 to 63 s each on one H200.", "RPBE stresses of the perfect crystal, for its lattice, in the DFT code (8 atoms): 11 s on 16 vCPUs (AMD EPYC).", "RPBE single point, with a search for lower electronic states, in the DFT code (128 atoms): 233 s on 16 vCPUs (AMD EPYC).", "RPBE single point, with a search for lower electronic states, in the DFT code, 4 runs (128 to 249 atoms): 24 to 195 s each on one H100.", "r²SCAN relaxation (249 atoms): 18 s on one H200.", "r²SCAN relaxation, 11 runs (249 atoms): 259 to 513 s each on 16 vCPUs (AMD EPYC, Intel Xeon).", "r²SCAN single point, with a search for lower electronic states, in the DFT code, 6 runs (249 atoms): 1,674 to 3,590 s each on 32 vCPUs (AMD EPYC, AMD EPYC 9755, Intel Xeon).", "PBEsol single point, with a search for lower electronic states, in the DFT code (249 atoms): 1,055 s on 32 vCPUs (Intel Xeon).", "RPBE single point, with a search for lower electronic states, in the DFT code (249 atoms): 3,353 s on 32 vCPUs (AMD EPYC 9755).", "r²SCAN relaxation, 3 runs (249 to 432 atoms): 19 to 47 s each on one H100.", "r²SCAN relaxation, in which at least one calculation stopped for want of memory, 2 runs: 810 to 1,677 s each on 16 vCPUs (Intel Xeon).", "r²SCAN relaxation, 2 runs (249 atoms): 1,043 to 3,028 s each on 32 vCPUs (Intel Xeon).", "r²SCAN single point, with a search for lower electronic states, in the DFT code, 5 runs (128 to 432 atoms): 53 to 236 s each on one H100.", "PBEsol single point, with a search for lower electronic states, in the DFT code, 2 runs (249 atoms): 63 to 81 s each on one H100.", "RPBE single point, with a search for lower electronic states, in the DFT code (249 atoms): 125 s on one H200."]}